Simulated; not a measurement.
{"formula": "AgSc(SeO4)2", "space_group": "R-3", "property": "Bader charges", "method": {"name": "r²SCAN, with Bader's analysis of the density", "program": "our DFT code", "known_error": "In our tests on over 100 crystals, our DFT code's and VASP's mean charges of an element differed by 0.01 e in the median, and by about 0.3 e at most, in perchlorates, where our DFT code's match a calculation with all the electrons."}, "notes": ["Sites are numbered by element in the order of the structure's list, and are given only where an element's atoms differ by 0.05 e or more.", "A Bader charge is not an oxidation state: in a salt it's usually smaller, and in an alloy it also counts how the atoms share the space.", "Our own script averages the atoms' charges, and gives any maximum of the density on a bond between two like atoms of a non-metal or metalloid to those atoms.", "The remaining notes are on the crystal's structure and ground state.", "r²SCAN puts Cu's and Ag's filled d levels too high, so such a compound's gap is typically 0.8 to 1.5 eV too narrow, and can close."], "structure": {"cell": {"a": 5.018, "c": 21.956}, "sites": [["Ag", "3a", 0, 0, 0], ["Sc", "3b", 0, 0, 0.5], ["Se", "6c", 0, 0, 0.2497], ["O", "6c", 0, 0, 0.3233], ["O", "18f", 0.0179, 0.3642, 0.8902]], "relaxed_in": "r²SCAN", "starting_structure": "a calculated one from the Alexandria database"}, "values": {"mean_charges_e": {"Ag": 0.78, "Sc": 2.21, "Se": 3.0, "O": -1.12}, "charges_of_unlike_sites_e": {"O1": -1.05, "O2": -1.15}, "mean_basin_volumes_Å3": {"Ag": 20.4, "Sc": 8.4, "Se": 7.9, "O": 14.4}}, "ground_state": {"method": "r²SCAN", "program": "our DFT code", "energy_above_hull_meV_per_atom": 43, "magnetic_order": "none"}, "run_times": {"this_property": ["Our DFT code, r²SCAN single point with Bader charges (12 atoms, 256 k-points): 19 s on 4 vCPUs (Intel Xeon)."]}}